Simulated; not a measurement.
{"formula": "Ag8SiS6", "space_group": "Pna2_1", "property": "relaxed structure and ground state", "method": {"name": "AM05", "program": "VASP 6.6.1", "in_general": "The crystal is relaxed with density functional theory in VASP, a plane-wave PAW code, using AM05, a GGA functional, with spin. DFT starts from a learned potential's guess (PET-MAD or PET-OMat) where that lies near the starting structure, and from the starting structure too where the guess goes far. A few collinear magnetic orders are tried wherever a moment survives, and the relaxation keeps the starting symmetry unless such an order lowers it. All this is at 0 K, for perfectly ordered crystals, without zero-point energy, spin–orbit coupling, a Hubbard U or long-range dispersion forces. VASP gives the energies, forces and stresses, and our own optimiser moves the atoms and the cell, with the stress corrected for the finite cutoff."}, "values": {"volume_Å3_per_atom": 19.19, "density_g_per_cm3": 6.25, "band_gap_eV": 0.78, "least_direct_gap_eV": 0.78, "magnetic_order": "none"}, "structure": {"cell": {"a": 14.836, "b": 7.44, "c": 10.43}, "sites": [["Ag", "4a", 0.0139, 0.025, 0.0167], ["Ag", "4a", 0.0661, 0.2416, 0.2377], ["Ag", "4a", 0.0646, 0.5797, 0.9178], ["Ag", "4a", 0.0882, 0.6219, 0.5926], ["Ag", "4a", 0.1294, 0.2916, 0.7651], ["Ag", "4a", 0.2275, 1.0173, 1], ["Ag", "4a", 0.2322, 0.8869, 0.5925], ["Ag", "4a", 0.2392, 0.6313, 0.7992], ["Si", "4a", 0.1238, 0.7396, 0.2506], ["S", "4a", 0.008, 0.7339, 0.1291], ["S", "4a", 0.1127, 0.8307, 0.7696], ["S", "4a", 0.1215, 0.5087, 0.374], ["S", "4a", 0.1207, 0.277, 0.003], ["S", "4a", 0.1271, 0.973, 0.3721], ["S", "4a", 0.2392, 0.7323, 0.1286]], "relaxed_in": "AM05", "starting_structure": "a measured one from the Crystallography Open Database", "before_relaxation": {"space_group": "Pna2_1", "cell": {"a": 15.024, "b": 7.428, "c": 10.533}, "sites": [["Ag", "4a", 0.0158, 0.0078, 0], ["Ag", "4a", 0.0637, 0.2269, 0.2363], ["Ag", "4a", 0.0714, 0.5629, 0.9174], ["Ag", "4a", 0.0784, 0.5937, 0.5898], ["Ag", "4a", 0.1269, 0.2193, 0.7771], ["Ag", "4a", 0.2237, 0.9933, 0.9751], ["Ag", "4a", 0.2279, 0.8862, 0.5801], ["Ag", "4a", 0.2399, 0.6138, 0.7905], ["Si", "4a", 0.1235, 0.7294, 0.2498], ["S", "4a", 0.01, 0.7291, 0.1302], ["S", "4a", 0.114, 0.811, 0.7609], ["S", "4a", 0.1222, 0.4943, 0.3654], ["S", "4a", 0.1227, 0.2663, 0.0009], ["S", "4a", 0.1277, 0.9569, 0.3667], ["S", "4a", 0.2358, 0.7335, 0.1281]]}}, "measured": ["Measured at an unlisted temperature: a = 15.024 Å, b = 7.428 Å and c = 10.533 Å (Zeitschrift für Naturforschung B 32, 373, 1977; COD 7209375). The relaxed volume is 2.1% smaller. In the measured cell, the relaxed fractional coordinates put the farthest atom 0.57 Å from its measured place. One Ag atom's 2 nearest Ag in the measured crystal lie at a mean of 3.09 Å, and in the relaxed one the same atoms lie at a mean of 3.34 Å. Either the calculation or the measurement may be at fault, since published coordinates are often much less sure than the cell."], "notes_on_the_results": {"notes": ["Relaxed Ag₈SiS₆: space group Pna2_1, 60 atoms in the primitive cell, 19.19 Å³ per atom, 6.25 g/cm³", "Neighbours: Ag1 has 4 S (2 at 2.46, 1 at 2.58 and 1 at 3.30 Å) and 3 Ag (1 at 2.92, 1 at 3.13 and 1 at 3.17 Å) [AgS₄, with angles of 85 to 136°; 1 more S at 3.41 Å]. Ag2 has 4 S at 2.58 to 2.73 Å and 4 Ag at 2.92 to 3.07 Å [AgS₄ tetrahedron, angles 97 to 119°]. Ag3 and Ag7 have 4 S at 2.51 to 2.88 Å and 3 Ag at 2.84 to 3.01 Å [AgS₄, with angles of 86 to 144°]. Ag4 has 3 S (1 at 2.44, 1 at 2.48 and 1 at 3.03 Å, the nearest two 152° apart) and 6 Ag at 2.91 to 3.13 Å [1 more S at 3.32 Å]. Ag5 has 3 S (1 at 2.45 and 2 at 2.49 Å) and 3 Ag (1 at 2.84, 1 at 3.03 and 1 at 3.11 Å). Ag6 has 4 S (3 at 2.50 to 2.60 and 1 at 3.26 Å) and 4 Ag at 2.98 to 3.27 Å. Ag8 has 2 S at 2.41 and 2.43 Å (167° apart) and 5 Ag at 2.88 to 3.11 Å. Si has 4 S (1 at 2.13, 1 at 2.14 and 2 at 2.15 Å) [SiS₄ tetrahedron]. S1 has 1 Si at 2.14 Å and 4 Ag (3 at 2.46 to 2.62 and 1 at 3.03 Å). S2 has 7 Ag (5 at 2.41 to 2.73 and 2 at 3.26 to 3.30 Å). S3 and S5 have 1 Si at 2.15 Å and 4 Ag at 2.43 to 2.88 Å. S4 has 6 Ag at 2.46 to 2.59 Å. S6 has 1 Si at 2.13 Å and 3 Ag (1 at 2.45, 1 at 2.52 and 1 at 2.63 Å). The shortest Ag–Si distance is 3.59 Å.", "DFT ends in this structure both from the starting structure and from a learned potential's guess.", "Elemental S couldn't be calculated in AM05, so there is no formation energy.", "Magnetism: no moments survive from a start with parallel spins.", "Band gap (AM05): 0.78 eV, direct, at Γ."]}, "run_times": {"this_calculation": ["The learned potential PET-MAD, first guess at the structure, which DFT may not use (60 atoms): 17 s on 4 vCPUs (Intel Xeon).", "VASP, AM05 single point, 5 runs (60 atoms): from 8.9 min (4 k-points, spin-polarised, light settings) to 25 min (32 k-points) on 32 vCPUs, summing to 95 min.", "The learned potential PET-OMat, finite-difference Hessian to precondition DFT's relaxation, 2 runs (60 atoms): 23 to 32 s each on 4 vCPUs (AMD EPYC).", "VASP, AM05 relaxation, 2 runs (60 atoms): 64 min (4 k-points, 12 steps) and 2.2 h (12 k-points, 10 steps) on 32 vCPUs.", "VASP, AM05 single point with band energies (60 atoms, 16 k-points, bands at 62 k-points): 92 min on 32 vCPUs (AMD EPYC).", "Together these used 206 vCPU-hours."]}}